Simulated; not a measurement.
{"formula": "ZrCu", "space_group": "P2_1/m", "property": "surface energy and work function", "of": {"face": "(0 0 1)", "termination": "Zr, with Cu at 0.79 Å beneath it as cut"}, "method": {"name": "r²SCAN on a slab", "program": "dft", "known_error": "In our r²SCAN tests, work functions were 0.2 eV too low on average and up to 0.7 (37 faces of 16 crystals), and five elements' mean surface energies within 21% of measurement; compounds' are untested."}, "notes": ["The surface stress is rough: in our test on one face of a metal, it went from 0.8 to 1.9 N/m with the mesh and the thickness.", "The cut breaks 29.5 Zr–Zr (3.24 to 3.48 Å) and 14.8 Zr–Cu (2.89 Å) bonds per nm², for the two new faces together.", "The slab is bare and stoichiometric. A learned potential (PET-OMat) chose its cut and starting positions, from which r²SCAN relaxed it. A reconstruction may have been missed, and no other thickness was tried."], "structure": {"cell": {"a": 3.282, "b": 4.125, "c": 5.289, "beta": 103.26}, "sites": [["Zr", "2e", 0.1378, 0.25, 0.298], ["Cu", "2e", 0.4366, 0.25, 0.8559]], "relaxed_in": "r²SCAN", "starting_structure": "a calculated one from the Materials Project", "slab": {"atoms": 12, "thickness_A": 15.4, "surface_cell": {"a": 3.28, "b": 4.13, "gamma": 90.0}}}, "values": {"surface_energy_J_per_m2": 1.63, "work_function_eV": 3.49, "tensile_surface_stress_averaged_over_directions_N_per_m": 1.3, "outer_atoms_move_out_from_slab_middle_A": {"Zr": -0.14}}, "ground_state": {"method": "r²SCAN", "program": "dft", "energy_above_hull_meV_per_atom": 30, "magnetic_order": "none"}, "notes_on_the_results": {"notes": ["The remaining notes are on the crystal's structure and ground state.", "Another structure of this formula, one from the Materials Project in space group Cm, lies 8 meV per atom below the crystal."]}, "run_times": {"this_property": ["The learned potential PET-OMat, first guess at the structure, which DFT may not use (4 atoms): 9 s on 4 vCPUs (AMD EPYC).", "The learned potential PET-OMat, screening and relaxations of candidate slabs, 3 runs (at most 112 atoms): from 37 s (1 face) to 2.9 min (13 faces) on 16 vCPUs (AMD EPYC), summing to 4.3 min.", "r²SCAN relaxation in a fixed cell, 3 runs (cell with vacuum): from 22 s (16 atoms, 77 k-points, 4 steps) to 52 s (20 atoms, 66 k-points, 6 steps) on 16 vCPUs (AMD EPYC), summing to 1.7 min.", "r²SCAN single point, 6 runs: from 11 s (4 atoms, 2,992 k-points) to 49 s (20 atoms, 153 k-points, cell with vacuum) on 16 vCPUs (AMD EPYC), summing to 2.4 min.", "Together these used 2.3 vCPU-hours.", "These runs were for 3 cuts of its faces together."]}}